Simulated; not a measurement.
{"formula": "Ti2ReHg", "space_group": "P4/mmm", "property": "Bader charges", "method": {"name": "r²SCAN, with Bader's analysis of the density", "program": "our DFT code", "known_error": "In our tests on over 100 crystals, our DFT code's and VASP's mean charges of an element differed by 0.01 e in the median, and by about 0.3 e at most, in perchlorates, where our DFT code's match a calculation with all the electrons."}, "notes": ["A Bader charge is not an oxidation state: in a salt it's usually smaller, and in an alloy it also counts how the atoms share the space.", "Our own script averages the atoms' charges, and gives any maximum of the density on a bond between two like atoms of a non-metal or metalloid to those atoms.", "Electrons between the atoms, as in an electride, count as an atom's unless the density has a maximum there.", "The values leave out spin–orbit coupling."], "values": {"mean_charges_e": {"Ti": 1.35, "Re": -1.62, "Hg": -1.09}, "mean_basin_volumes_Å3": {"Ti": 10.2, "Re": 22.6, "Hg": 24.0}}, "structure": {"cell": {"a": 3.184, "c": 6.592}, "sites": [["Ti", "2g", 0, 0, 0.2189], ["Re", "1c", 0.5, 0.5, 0], ["Hg", "1d", 0.5, 0.5, 0.5]], "relaxed_in": "r²SCAN", "starting_structure": "a calculated one from the Alexandria database"}, "ground_state": {"method": "r²SCAN", "program": "our DFT code", "energy_above_hull_meV_per_atom": 0, "magnetic_order": "none"}, "run_times": {"this_property": ["Our DFT code, r²SCAN single point with Bader charges (4 atoms, 3,150 k-points): 23 s on 4 vCPUs (Intel Xeon)."]}}